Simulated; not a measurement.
{"formula": "Ca3MnN3", "space_group": "P6_3/m", "property": "infrared spectrum", "method": {"name": "r²SCAN+U (U = 1.7 eV on Mn), from the harmonic vibrations at Γ and the Born charges, with those charges from Berry phases, and with the electronic permittivity in HSE06", "program": "dft", "known_error": "In our tests of r²SCAN on 200 measured infrared and Raman lines of 41 crystals, half of the frequencies were within 1.6% and nine in ten within 7%, soft ones worst, but no intensity was compared with a measurement; none of those tests was on a magnet or was in r²SCAN+U."}, "notes": ["By symmetry, the optical modes are 4Ag + 2E1g + 5E2g, seen in Raman spectra alone; 2Au + 4E1u, seen in infrared spectra alone; and 3Bg + 4Bu + 2E2u, seen in neither.", "Only a few kinds of bond are examined in naming a mode's motion, so it may also stretch others.", "The lines are at their harmonic, transverse frequencies. Stability away from Γ wasn't calculated. Intensities are areas, averaged over directions and for a mole of the formula as it's written. A relative one has the largest as 100, and is null where symmetry forbids the line. Brackets give the direction of the field that is absorbed. Only the main shares of the kinetic energy are given.", "The remaining notes are on the crystal's structure and ground state.", "r²SCAN can choose the wrong magnetic order, or give one to a crystal that really has none."], "caution": "The crystal's structure or ground state is in some doubt; see the notes after the results.", "structure": {"cell": {"a": 7.161, "c": 5.005}, "sites": [["Ca", "6h", 0.3665, 0.0947, 0.25], ["Mn", "2c", "1/3", "2/3", 0.25], ["N", "6h", 0.1118, 0.7116, 0.25]], "relaxed_in": "r²SCAN", "starting_structure": "a calculated one from the Open Quantum Materials Database"}, "values": {"infrared_active_lines": 6, "strongest_line_cm-1": 709, "its_intensity_km_per_mol": 2582, "total_intensity_km_per_mol": 6140, "highest_polar_longitudinal_frequency_cm-1": 795, "lines": [{"frequency_cm-1": 134, "symmetry": "E2g", "relative_intensity": null, "raman_active": true, "kinetic_energy": "Ca 85%"}, {"frequency_cm-1": 151, "symmetry": "Ag", "relative_intensity": null, "raman_active": true, "kinetic_energy": "Ca 84%, N 16%"}, {"frequency_cm-1": 162, "symmetry": "Bu", "relative_intensity": null, "raman_active": false, "kinetic_energy": "Ca 99%"}, {"frequency_cm-1": 163, "symmetry": "Bg", "relative_intensity": null, "raman_active": false, "kinetic_energy": "Mn 90%", "motion": "shifts MnN₃ groups"}, {"frequency_cm-1": 167, "symmetry": "E2g", "relative_intensity": null, "raman_active": true, "kinetic_energy": "Ca 40%, Mn 37%, N 23%", "motion": "shifts MnN₃ groups"}, {"frequency_cm-1": 172, "symmetry": "E1g", "relative_intensity": null, "raman_active": true, "kinetic_energy": "Ca 86%"}, {"frequency_cm-1": 190, "symmetry": "E1u (⊥ c)", "relative_intensity": 14, "raman_active": false, "kinetic_energy": "Ca 79%"}, {"frequency_cm-1": 191, "symmetry": "Au (∥ c)", "relative_intensity": 23, "raman_active": false, "kinetic_energy": "Mn 70%, Ca 30%"}, {"frequency_cm-1": 210, "symmetry": "E2u", "relative_intensity": null, "raman_active": false, "kinetic_energy": "Ca 85%, N 15%"}, {"frequency_cm-1": 250, "symmetry": "Bu", "relative_intensity": null, "raman_active": false, "kinetic_energy": "Ca 54%, N 46%"}, {"frequency_cm-1": 255, "symmetry": "Ag", "relative_intensity": null, "raman_active": true, "kinetic_energy": "Ca 98%"}, {"frequency_cm-1": 268, "symmetry": "E1u (⊥ c)", "relative_intensity": 58, "raman_active": false, "kinetic_energy": "Ca 64%, Mn 21%, N 15%"}, {"frequency_cm-1": 272, "symmetry": "Bg", "relative_intensity": null, "raman_active": false, "kinetic_energy": "Ca 93%"}, {"frequency_cm-1": 276, "symmetry": "E2g", "relative_intensity": null, "raman_active": true, "kinetic_energy": "Ca 70%, Mn 16%"}, {"frequency_cm-1": 306, "symmetry": "Bu", "relative_intensity": null, "raman_active": false, "kinetic_energy": "N 54%, Ca 46%"}, {"frequency_cm-1": 319, "symmetry": "E2u", "relative_intensity": null, "raman_active": false, "kinetic_energy": "N 85%, Ca 15%", "motion": "turns MnN₃ groups"}, {"frequency_cm-1": 322, "symmetry": "E1g", "relative_intensity": null, "raman_active": true, "kinetic_energy": "N 86%", "motion": "turns MnN₃ groups"}, {"frequency_cm-1": 329, "symmetry": "Ag", "relative_intensity": null, "raman_active": true, "kinetic_energy": "N 83%, Ca 17%", "motion": "turns MnN₃ groups"}, {"frequency_cm-1": 333, "symmetry": "Au (∥ c)", "relative_intensity": 20, "raman_active": false, "kinetic_energy": "N 81%, Ca 15%", "motion": "bends MnN₃ groups"}, {"frequency_cm-1": 364, "symmetry": "Bg", "relative_intensity": null, "raman_active": false, "kinetic_energy": "N 97%", "motion": "bends MnN₃ groups"}, {"frequency_cm-1": 397, "symmetry": "E1u (⊥ c)", "relative_intensity": 23, "raman_active": false, "kinetic_energy": "N 87%", "motion": "bends MnN₃ groups"}, {"frequency_cm-1": 411, "symmetry": "E2g", "relative_intensity": null, "raman_active": true, "kinetic_energy": "N 91%", "motion": "bends MnN₃ groups"}, {"frequency_cm-1": 683, "symmetry": "E2g", "relative_intensity": null, "raman_active": true, "kinetic_energy": "N 66%, Mn 33%", "motion": "stretches Mn–N antisymmetrically"}, {"frequency_cm-1": 709, "symmetry": "E1u (⊥ c)", "relative_intensity": 100, "raman_active": false, "kinetic_energy": "N 70%, Mn 29%", "motion": "stretches Mn–N antisymmetrically"}, {"frequency_cm-1": 714, "symmetry": "Ag", "relative_intensity": null, "raman_active": true, "kinetic_energy": "N 100%", "motion": "stretches Mn–N symmetrically"}, {"frequency_cm-1": 716, "symmetry": "Bu", "relative_intensity": null, "raman_active": false, "kinetic_energy": "N 100%", "motion": "stretches Mn–N symmetrically"}]}, "ground_state": {"method": "r²SCAN", "program": "dft", "energy_above_hull_meV_per_atom": 24, "magnetic_order": "antiferromagnetic"}, "notes_on_the_results": {"notes": ["In r²SCAN the gap is under 0.3 eV, so the crystal was relaxed again in r²SCAN+U, with a U of 1.7 eV on Mn. These results are for that crystal, and the structure that is given is the one from which it began. The new cell is 0.2% larger, and its gap on the k-mesh is 0.55 eV. In our tests HSE06's electronic permittivity was 5% below the measured one in MnO, and 7 to 25% below PBEsol+U's in four oxides.", "The Born charges, as means over directions and each element's atoms, are 2.41 for Ca, 0.06 for Mn and −2.42 for N. A line's dipole needn't follow from the mean Born charges, since their principal values run from 1.35 to 3.26 for Ca, from −3.74 to 1.96 for Mn and from −3.82 to −1.36 for N.", "The remaining notes are on the crystal's structure and ground state.", "The crystal lies 24 meV per atom above another structure of this formula, one from the Materials Project in space group Cmcm.", "Calculated moments can open a gap as narrow as this crystal's in one that is really a metal, as r²SCAN's do in TaSe₂, though a real gap may also be wider."]}, "run_times": {"this_property": ["r²SCAN+U single point (14 atoms, 80 k-points, spin-polarised): 38 s on 4 vCPUs (Intel Xeon).", "r²SCAN+U single point, 2 runs (14 atoms, spin-polarised): 23 s (288 k-points) and 24 s (216 k-points) on 16 vCPUs (Intel Xeon).", "r²SCAN+U relaxation (14 atoms, 96 k-points, spin-polarised, 6 steps): 14 s on 16 vCPUs (Intel Xeon).", "r²SCAN+U single point with band energies, 2 runs (14 atoms, 216 k-points, spin-polarised): 22 s (bands at 26 k-points) and 36 s (bands at 98 k-points) on 16 vCPUs (Intel Xeon).", "r²SCAN+U finite-difference Γ-point phonons with their ground state (14 atoms, 216 k-points, spin-polarised): 11 min on 16 vCPUs (Intel Xeon).", "r²SCAN+U single point with Berry-phase polarisation, 12 runs (14 atoms, 288 k-points, spin-polarised): 19 to 71 s each on 16 vCPUs (Intel Xeon), summing to 9.3 min.", "HSE06 single point (14 atoms, 45 k-points, spin-polarised): 55 s on 16 vCPUs (Intel Xeon).", "HSE06 DFPT permittivity and Born charges with their ground state (14 atoms, 45 k-points, further k-points of its own for the field's response, spin-polarised): 8.2 min on 32 vCPUs (Intel Xeon).", "Together these used 11 vCPU-hours."]}}